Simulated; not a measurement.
{"formula": "YbY2S4", "space_group": "I-42d", "property": "band gap", "method": {"name": "HSE06, without phonons or spin–orbit coupling, but for the values that name the coupling", "program": "dft", "known_error": "In our tests on two compounds of divalent ytterbium, HSE06's gap without spin–orbit coupling was 0.3 and 0.85 eV narrower than the measured one."}, "notes": ["The change that spin–orbit coupling makes to the gap is from HSE06 made self-consistent with it.", "HSE06 puts ytterbium's filled 4f levels too high, so a gap that starts from them is too narrow, and far too narrow with the coupling.", "The remaining notes are on the crystal's structure and ground state.", "r²SCAN binds trivalent Yb too weakly, by about 0.6 eV for each Yb atom beyond its usual error, and divalent YbCl₂ by 0.4, in our tests against measurement.", "r²SCAN puts ytterbium's filled 4f states too high, so the real gap may be much wider than r²SCAN's.", "The ground state's two gaps alone don't show whether spin–orbit coupling has inverted the bands."], "caution": "The crystal's structure or ground state is in some doubt; see the notes after the results.", "values": {"band_gap_eV": 1.74, "gap_type": "direct", "valence_top_at": "Γ", "conduction_bottom_at": "Γ", "least_direct_gap_eV": 1.74, "band_gap_with_spin_orbit_eV": 1.21, "least_direct_gap_with_spin_orbit_eV": 1.21}, "structure": {"cell": {"a": 8.348, "c": 8.332}, "sites": [["Yb", "4a", 0, 0, 0], ["Y", "8d", 0.3727, 0.25, 0.125], ["S", "16e", 0.0703, 0.1802, 0.3083]], "relaxed_in": "r²SCAN", "starting_structure": "a calculated one from the Alexandria database"}, "ground_state": {"method": "r²SCAN", "program": "dft", "energy_above_hull_meV_per_atom": 34, "band_gap_eV": 0.37, "band_gap_with_spin_orbit_eV": 0.08, "magnetic_order": "none"}, "notes_on_the_results": {"notes": ["The remaining notes are on the crystal's structure and ground state.", "Another structure of this formula, one built by analogy in space group Pnma, lies 32 meV per atom below the crystal."]}, "run_times": {"this_property": ["HSE06 single point, 2 runs (14 atoms): 84 s (32 k-points) and 87 s (4×4×4 k-mesh) on 16 vCPUs (Intel Xeon).", "HSE06 single point with band energies (14 atoms, 3×3×3 k-mesh, bands at 4 k-points): 2.0 min on 16 vCPUs (Intel Xeon).", "HSE06+SOC single point with band energies (14 atoms, 32 k-points, bands at 1 k-point): 9.2 min on 32 vCPUs (Intel Xeon).", "Together these used 6.2 vCPU-hours."]}}